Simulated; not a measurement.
{"formula": "Ba3Ge5", "space_group": "Cmcm", "property": "plasma frequency and Fermi velocity", "method": {"name": "r²SCAN", "program": "The DFT code and BoltzTraP2 26.3.1", "known_error": "In our tests on 28 metals, its plasma frequencies missed the measured ones by 13% in the median and were mostly too high, most of all in the magnets Fe and FeSn, at 1.7 and 2.6 times the measured."}, "notes": ["BoltzTraP2 interpolated the bands from 576 irreducible k-points. The sums over the Fermi surface are at 300 K, without spin–orbit coupling. The plasma frequency is Drude's, unscreened. All electrons are taken to have one mean free path λ, which isn't calculated. Correlations that make electrons heavier are left out."], "values": {"plasma_frequency_eV": 2.18, "rms_fermi_velocity_1e5_m_per_s": 3.5, "resistivity_times_mean_free_path_1e-16_ohm_m2": 37.6, "lowest_plasma_frequency_eV": 2.09, "highest_plasma_frequency_eV": 2.35, "resistivity_times_mean_free_path_along_best_axis_1e-16_ohm_m2": 33.1, "resistivity_times_mean_free_path_along_worst_axis_1e-16_ohm_m2": 40.9}, "structure": {"cell": {"a": 10.362, "b": 8.686, "c": 10.388}, "sites": [["Ba", "4c", 0, 0.1544, 0.25], ["Ba", "8e", 0.2892, 0, 0], ["Ge", "4c", 0, 0.5716, 0.25], ["Ge", "8f", 0, 0.2045, 0.5732], ["Ge", "8g", 0.1785, 0.7843, 0.25]], "relaxed_in": "r²SCAN", "starting_structure": "a calculated one from the Materials Project"}, "ground_state": {"method": "r²SCAN", "program": "dft", "energy_above_hull_meV_per_atom": 13, "magnetic_order": "none"}, "notes_on_the_results": {"notes": ["The plasma frequency is 2.35 eV along c, 2.09 along a and 2.09 along b, with a root mean square of 2.18.", "The resistivity times λ is 33.1 × 10⁻¹⁶ Ω m² along c, 39.9 along a and 40.9 along b, with a harmonic mean of 37.6."]}, "run_times": {"this_property": ["r²SCAN single point with band energies, 7 runs (16 atoms, 108 k-points): from 12 s (bands at 42 k-points) to 58 s (bands at 320 k-points) on 16 vCPUs (AMD EPYC), summing to 4.6 min.", "BoltzTraP2, band interpolation and Boltzmann transport, 4 runs (16 atoms, 4 bands): from 2 s (216 irreducible k-points) to 5 s (576 irreducible k-points) on 4 vCPUs (Intel Xeon), summing to 14 s.", "Together these used 74 vCPU-minutes."]}}